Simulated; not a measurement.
{"formula": "ErHP4O12", "space_group": "P2_1/c", "property": "electric field gradients and quadrupole couplings", "method": {"name": "r²SCAN", "program": "our DFT code", "known_error": "In our tests on 74 crystals, 83 quadrupole couplings of various elements lay typically 10% from the measured ones, and within 25% four times in five, though small ones can be far off."}, "notes": ["The gradients are for atoms at rest. Vzz is the tensor's principal value of largest size. A coupling is the size of eQVzz/h, for the isotope's tabulated quadrupole moment Q (Stone, IAEA, INDC(NDS)-0833, 2021). A site's number counts its element's sites in the structure's order.", "Our tests had no ²H. Where water or a CH₃, NH₃ or NH₄ group turns, a measured coupling is an average, and can be far smaller.", "Any hyperfine field from the 4f moments of Er is left out.", "The remaining notes are on the crystal's structure and ground state.", "Er is calculated as trivalent, with its 4f electrons held in the core, so their moment and levels are left out. Its PAW file is pslibrary's, regenerated with an added f projector that was set by agreement with VASP.", "The gap in r²SCAN is usually too narrow, but the 4f levels that are left out, above all Pr's and Tb's, can really lie inside a wide gap, and make the real one narrower still."], "caution": "Some of these results are doubtful; see the notes after them.", "values": {"sites": {"Er": {"Vzz_1e21_V_per_m2": null}, "H": {"Vzz_1e21_V_per_m2": 2.64, "asymmetry": 0.15, "isotope": "2H", "quadrupole_coupling_size_MHz": 0.183, "highest_NQR_line_MHz": 0.144}, "P1": {"Vzz_1e21_V_per_m2": -7.35, "asymmetry": 0.51}, "P2": {"Vzz_1e21_V_per_m2": -6.08, "asymmetry": 0.65}, "P3": {"Vzz_1e21_V_per_m2": -8.05, "asymmetry": 0.51}, "P4": {"Vzz_1e21_V_per_m2": -4.61, "asymmetry": 0.83}, "O1": {"Vzz_1e21_V_per_m2": 13.7, "asymmetry": 0.32, "Vzz_axis": "at 23° to its shortest bond (to P)", "isotope": "17O", "quadrupole_coupling_size_MHz": 8.46, "highest_NQR_line_MHz": 2.49}, "O2": {"Vzz_1e21_V_per_m2": 13.2, "asymmetry": 0.38, "Vzz_axis": "at 24° to its shortest bond (to P)", "isotope": "17O", "quadrupole_coupling_size_MHz": 8.19, "highest_NQR_line_MHz": 2.39}, "O3": {"Vzz_1e21_V_per_m2": 8.43, "asymmetry": 0.12, "Vzz_axis": "towards a neighbouring P", "isotope": "17O", "quadrupole_coupling_size_MHz": 5.22, "highest_NQR_line_MHz": 1.56}, "O4": {"Vzz_1e21_V_per_m2": 8.62, "asymmetry": 0.03, "Vzz_axis": "towards a neighbouring P", "isotope": "17O", "quadrupole_coupling_size_MHz": 5.34, "highest_NQR_line_MHz": 1.6}, "O5": {"Vzz_1e21_V_per_m2": 8.79, "asymmetry": 0.18, "Vzz_axis": "towards a neighbouring P", "isotope": "17O", "quadrupole_coupling_size_MHz": 5.44, "highest_NQR_line_MHz": 1.62}, "O6": {"Vzz_1e21_V_per_m2": 8.62, "asymmetry": 0.36, "Vzz_axis": "towards a neighbouring P", "isotope": "17O", "quadrupole_coupling_size_MHz": 5.34, "highest_NQR_line_MHz": 1.56}, "O7": {"Vzz_1e21_V_per_m2": 8.32, "asymmetry": 0.23, "Vzz_axis": "towards a neighbouring P", "isotope": "17O", "quadrupole_coupling_size_MHz": 5.15, "highest_NQR_line_MHz": 1.53}, "O8": {"Vzz_1e21_V_per_m2": 8.97, "asymmetry": 0.09, "Vzz_axis": "towards a neighbouring P", "isotope": "17O", "quadrupole_coupling_size_MHz": 5.55, "highest_NQR_line_MHz": 1.66}, "O9": {"Vzz_1e21_V_per_m2": 8.93, "asymmetry": 0.11, "Vzz_axis": "towards a neighbouring P", "isotope": "17O", "quadrupole_coupling_size_MHz": 5.53, "highest_NQR_line_MHz": 1.65}, "O10": {"Vzz_1e21_V_per_m2": 11.5, "asymmetry": 0.77, "Vzz_axis": "at 38° to the line to its nearest atom, an H", "isotope": "17O", "quadrupole_coupling_size_MHz": 7.14, "highest_NQR_line_MHz": 1.96}, "O11": {"Vzz_1e21_V_per_m2": 14.0, "asymmetry": 0.37, "Vzz_axis": "at 21° to its shortest bond (to P)", "isotope": "17O", "quadrupole_coupling_size_MHz": 8.69, "highest_NQR_line_MHz": 2.54}, "O12": {"Vzz_1e21_V_per_m2": 13.9, "asymmetry": 0.4, "Vzz_axis": "at 22° to its shortest bond (to P)", "isotope": "17O", "quadrupole_coupling_size_MHz": 8.61, "highest_NQR_line_MHz": 2.51}}}, "structure": {"cell": {"a": 13.615, "b": 7.111, "c": 9.575, "beta": 101.13}, "sites": [["Er", "4e", 0.2304, 0.0558, 0.0603], ["H", "4e", 0.2896, 0.6375, 0.9432], ["P", "4e", 0.0954, 0.1052, 0.7133], ["P", "4e", 0.1127, 0.7146, 0.794], ["P", "4e", 0.3981, 0.1528, 0.8103], ["P", "4e", 0.4009, 0.6782, 0.1248], ["O", "4e", 0.0141, 0.6786, 0.856], ["O", "4e", 0.0829, 0.6166, 0.1855], ["O", "4e", 0.1163, 0.1405, 0.8696], ["O", "4e", 0.1357, 0.5505, 0.7093], ["O", "4e", 0.1648, 0.1753, 0.6237], ["O", "4e", 0.1914, 0.7254, 0.4183], ["O", "4e", 0.3336, 0.6838, 0.6729], ["O", "4e", 0.336, 0.0806, 0.9093], ["O", "4e", 0.3584, 0.208, 0.1992], ["O", "4e", 0.3545, 0.5745, 0.9863], ["O", "4e", 0.4433, 0.5245, 0.2381], ["O", "4e", 0.4998, 0.2305, 0.9066]], "relaxed_in": "r²SCAN", "starting_structure": "a calculated one from the Materials Project"}, "ground_state": {"method": "r²SCAN", "program": "our DFT code", "energy_above_hull_meV_per_atom": 0, "magnetic_order_without_4f_moments": "none"}, "notes_on_the_results": {"notes": ["In 10²¹ V/m², Vzz comes out as +8.58 (asymmetry 0.52) at Er. That isn't given as a value, since the 4f electrons are frozen as a round shell, which leaves out their own gradient.", "By Löwdin's projections, O1's p orbital along the axis of Vzz holds 1.47 electrons, and the two across it 1.81 each on average; O11's p orbital along the axis of Vzz holds 1.48 electrons, and the two across it 1.81 each on average; O12's p orbital along the axis of Vzz holds 1.47 electrons, and the two across it 1.81 each on average. These counts move charge from anions to cations, so they compare only between sites with like neighbours, and to about 0.03 electron. In our tests such counts followed large changes of a gradient, but not always those of about 10%.", "Where the asymmetry is near 1, Vzz's sign and axis say little."]}, "run_times": {"this_property": ["Our DFT code, r²SCAN single point with electric field gradients (72 atoms, 50 k-points): 75 s on 16 vCPUs (Intel Xeon).", "Our DFT code, r²SCAN single point (72 atoms, 50 k-points): 43 s on 16 vCPUs (AMD EPYC).", "Together these used 31 vCPU-minutes."]}}